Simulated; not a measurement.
{"formula": "CsH2F", "space_group": "Pmmn", "property": "spin–orbit splittings at the band edges", "method": {"name": "r²SCAN with spin–orbit coupling", "program": "dft", "known_error": "In our tests on 11 semiconductors with no atom heavier than tellurium, r²SCAN's split-off energies were typically 5% under the measured ones (in Carrier and Wei, arXiv:cond-mat/0403409), while its gaps are usually too narrow, and its spin splittings have had only one test against measurement (Sakano et al., arXiv:1205.3005)."}, "notes": ["The bands, and so the gap, were made self-consistent with spin–orbit coupling, with no atom moved.", "The crystal has an inversion, which with time reversal keeps every level twofold, so no band's spins are split.", "Coordinates of k are in the reciprocal axes of the conventional cell.", "The remaining notes are on the crystal's structure and ground state.", "The gap in r²SCAN+rVV10 is typically 20 to 30% too narrow, by our tests."], "structure": {"origin_choice": 2, "cell": {"a": 4.094, "b": 4.217, "c": 8.407}, "sites": [["Cs", "2a", 0.25, 0.25, 0.1764], ["H", "4f", 0.659, 0.25, 0.5273], ["F", "2a", 0.25, 0.25, 0.8306]], "relaxed_in": "r²SCAN+rVV10", "starting_structure": "a calculated one from the Open Quantum Materials Database"}, "values": {"r²SCAN_gap_without_the_coupling_eV": 5.46, "r²SCAN_gap_with_the_coupling_eV": 5.43, "valence_top_at": "zone-boundary point k = (0.5, 0.5, 0)", "conduction_bottom_at": "zone-boundary point k = (0.5, 0.5, 0)", "valence_spin_splitting_meV": 0, "valence_spin_splitting_coefficient_α_eV_Å": 0, "conduction_spin_splitting_meV": 0, "conduction_spin_splitting_coefficient_α_eV_Å": 0}, "ground_state": {"method": "r²SCAN+rVV10", "program": "dft", "energy_above_hull_meV_per_atom": 35, "magnetic_order": "none"}, "notes_on_the_results": {"notes": ["Without the coupling, neither edge is a threefold level that lies clear of the other bands, so no split-off energy is given."]}, "run_times": {"this_property": ["r²SCAN single point, 2 runs (8 atoms): 6 s (64 k-points) and 10 s (294 k-points) on 4 vCPUs (Intel Xeon).", "r²SCAN single point with band energies, 6 runs (8 atoms, 64 k-points): from 7 s (bands at 13 k-points) to 11 s (bands at 108 k-points) on 4 vCPUs (Intel Xeon), summing to 52 s.", "r²SCAN+SOC single point with band energies (8 atoms, 64 k-points, with a search for the band edges over many further k-points): 5 s on 16 vCPUs (Intel Xeon).", "Together these used 5.9 vCPU-minutes."]}}